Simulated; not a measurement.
{"formula": "LaWN3", "space_group": "P4mm", "property": "orbital make-up of the electronic states", "method": {"name": "r²SCAN, with Löwdin's projections of the states", "program": "our DFT code", "known_error": "In our tests on 61 crystals, our DFT code and VASP agreed within 0.05 eV on a centre and 1 point on a share nine times in ten, but another choice of orbitals often changes a share by 10 to 60% of itself, and typically moves a centre by 0.1 eV, or by 0.3 for an early metal's d and 0.7 for a metal's p."}, "notes": ["Our DFT code projects the states on free atoms' orbitals, made orthogonal by Löwdin's method, and our own script averages over energy, so counts and shares are approximate.", "A shell's centre is the mean energy of the middle 80% of its filled states, over all its element's atoms, and its marks are the means around their 10% and 90% points. Its count includes its share of the bonds, so a formally empty shell has one too.", "What a shell has below the lowest energy that is counted, as in the 2s bands of N, O and F, is left out, so its count can be short.", "Energies are from the Fermi level, and states are counted down to −12 eV. A shell may have gaps between its marks, so its centre is a mean and needn't be a level. Weight in a distant band can pull a mark far out, and the centre too.", "Densities of states are of both spins, and are converged to about 5%, except beside narrow peaks and in dips. Those at the Fermi level are averaged over about 0.1 eV, so beside a steep edge they take in its tail.", "The rest of the states lies in shells that aren't named, such as most elements' outer s, or in no orbital, as between the atoms. Most metals' empty p shells aren't projected on, so their neighbours' counts and shares take in part of that weight.", "The d shell of La is wide enough to take in part of the neighbours' states, so its weight in the filled states and at the Fermi level can be too high.", "The f shell of La is empty in the free atom, so its count is mixed in from other states, and its weight in the filled states and at the Fermi level depends much on the projection.", "These states are calculated without spin–orbit coupling, which would split W 5d."], "caution": "The crystal's structure or ground state is in some doubt; see the notes after the results.", "structure": {"cell": {"a": 3.908, "c": 4.402}, "sites": [["La", "1a", 0, 0, 0], ["W", "1b", 0.5, 0.5, 0.4649], ["N", "1b", 0.5, 0.5, 0.8723], ["N", "2c", 0.5, 0, 0.3683]], "relaxed_in": "r²SCAN", "starting_structure": "a calculated one from the Materials Project"}, "values": {"filled_shells": {"La 5d": {"electrons_per_atom": 1.2, "centre_eV": -3.4, "lower_mark_eV": -5.4, "upper_mark_eV": -1.2}, "La 4f": {"electrons_per_atom": 0.2, "centre_eV": -2.13, "lower_mark_eV": -4.6, "upper_mark_eV": -0.6}, "W 5d": {"electrons_per_atom": 3.4, "centre_eV": -4.6, "lower_mark_eV": -5.8, "upper_mark_eV": -2.4}, "N 2p": {"electrons_per_atom": 4.0, "centre_eV": -3.09, "lower_mark_eV": -5.6, "upper_mark_eV": -0.9}}, "states_at_the_fermi_level_per_eV_per_atom": 0.059, "mean_states_per_eV_per_atom_in_ranges_from_the_fermi_level": {"−1.5 to 0 eV": 0.43, "−0.3 to 0 eV": 0.1, "0 to 0.3 eV": 0.023, "0 to 1.5 eV": 0.038}, "shares_at_the_fermi_level_percent": {"N 2p": 73, "W 5d": 14, "La 5d": 7, "La 4f": 6, "the rest": 1}, "states_at_the_fermi_level_per_eV_per_atom_of_its_element": {"La 5d": 0.02, "La 4f": 0.016, "W 5d": 0.04, "N 2p": 0.072}}, "ground_state": {"method": "r²SCAN", "program": "our DFT code", "energy_above_hull_meV_per_atom": 18, "magnetic_order": "none"}, "notes_on_the_results": {"notes": ["Within 1.5 eV of the Fermi level the density of states, per eV and atom and averaged over about 0.1 eV, is highest (0.88) at −0.85 eV. Within 1.5 eV of the Fermi level it is lowest (0.021) at +0.20 eV.", "The remaining notes are on the crystal's structure and ground state.", "The crystal lies 18 meV per atom above another structure of this formula, one from the Materials Project in space group R3c.", "The ground state's bands, in r²SCAN, touch or overlap only slightly, and that functional can close a real gap."]}, "run_times": {"this_property": ["Our DFT code, r²SCAN single point with density of states (5 atoms, 648 k-points, 4,335-point k-mesh for the density of states): 40 s on 4 vCPUs (Intel Xeon)."]}}